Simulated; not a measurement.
{"film": "amorphous In–Ga–Zn oxide (In:Ga:Zn = 3:1:2)", "defect": "one H in an oxygen vacancy", "method": "Plane-wave PAW DFT in VASP 6.6.1, with the potentials In_d, Ga_d_GW, Zn, O and H, at 450 eV, in a periodic amorphous cell of about 72 metal atoms, made self-consistent at the one k-point (¼, ¼, ¼). Each run begins with a rough one in PBEsol, which in a charged cell gives a BRMIX warning, as it starts from neutral atoms. Every run is a single point at a structure that r²SCAN relaxed in our DFT code, in a cell that a learned potential had quenched. A defect's structure is a minimum from a search about one site. It needn't be the lowest there, nor its charge the stable one. The cell has one defect for about 100 O, and a uniform background cancels any charge. Its O are matched to the perfect film's by the least movement, which also names any vacant site, and a distance from the defect is from the nearest of that site and its H. r²SCAN and LAK are meta-GGAs, and HSE06 is a screened hybrid. A hyperfine coupling, as ESR or ENDOR sees it, is between the cell's one unpaired electron and a nucleus, with the atoms at rest, scalar relativity and no spin–orbit coupling. It has an isotropic (Fermi contact) part and a dipolar one, and its principal values include both. The core's polarisation is included for O, and left out for the metals. The nuclear g-factors are 5.586 for ¹H, −0.758 for ¹⁷O, 1.231 for ¹¹⁵In, 1.344 for ⁶⁹Ga and 0.350 for ⁶⁷Zn, from PySCF's table. An atom's spin is that within its own sphere, so the atoms' spins add up to less than one, and H's small sphere holds only about 37% of a neutral H atom's. The spread is the share of the atoms over which the spin lies, by the participation ratio of their spins' sizes. The pattern's standard deviation is that in field of all the ESR lines together, resolved splittings included, from the couplings of all the cell's In, Ga and H, taken as those isotopes, over all directions, at a g of 2 and in a much greater field. It isn't one line's width, and where one nucleus gives most of it, ESR may see separate lines. In, Ga and Zn count as bonded to O within 2.65, 2.35 and 2.5 Å, and to H within 2.45, 2.2 and 2.25, and H to O within 1.3.", "film's_making": "The film is modelled by 7 cubic, periodic and stoichiometric cells of 168 atoms, with no surface and no hydrogen of their own. A learned potential cooled each from a melt, at 10 K/ps from 1,900 to 700 K, at no pressure. 1 more of this film's cells was dropped for beginning to crystallise. r²SCAN relaxed the cells to zero pressure, though a cube keeps a shear stress of about 1 GPa, and aged them: it put a vacancy (neutral, and +2) or a proton at each O, or a hydride beside each metal atom, relaxed, undid that and relaxed again, and kept any form that was over 0.04 eV lower with no O–O or metal–metal bond. A wider search can still find lower ones. A sputtered or ALD film isn't made so, and its structure may differ.", "known_errors": "Such a form is almost never the stable one, and many sites have none. Of about 2,100, 99% lay over the mean of the two neighbouring charges in HSE06, and a neutral H atom by 1.7 to 3.2 eV. In eight small radicals in r²SCAN, each element's largest principal values were on average within 3% of those of PySCF with all electrons. In another, whose spin lies in a p orbital of O, r²SCAN's isotropic part there was 50% too large, and HSE06's 4%. At a Zn with spin in its d shell, the core's term that is left out can exceed the isotropic coupling. In six defects' cells in r²SCAN, four k-points moved the largest isotropic coupling by at most 3%, though in three the gap closed, so a larger cell, which wasn't tried, might not hold the electron so. LAK's and HSE06's values are at r²SCAN's structure, and would differ at their own. No second code has repeated a film.", "lab_check": "Against the largest principal values at ten nuclei, of interstitial Zn in ZnSe, H in CaF₂, muonium in MgO and the radicals ZnH, GaO and InO, HSE06's median miss was 5%, with eight within 30%, which passes our bars of 15% and three quarters. r²SCAN's was 5%, and LAK's 6%. But the only Ga and In among them, in GaO and InO, were 46 and 68% too small in HSE06, 30 and 44% in r²SCAN, and 10 and 12% in LAK. We found no measured coupling of a vacancy, or in a film.", "series": "Hyperfine couplings: single H atoms in oxygen vacancies in amorphous In–Ga–Zn oxide (In:Ga:Zn = 3:1:2)", "cell": {"name": "cell 4, site 139", "atoms_with_no_defect": "In36 Ga12 Zn24 O96", "side_Å": 12.93, "film's_density_g/cm³": 6.19}, "charge": "0", "hydrogen_is": "H on metal", "metals_about_the_vacant_site_in_the_perfect_film": "InGaZn2", "atoms_within_4_Å_of_the_defect_or_described_below,_by_their_numbers_in_this_cell,_xyz_in_Å": "the vacant site: 0.94 1.03 -2.35; H 167: 0.00 0.00 0.00; Ga 42: 2.27 1.22 -3.37; In 32: 1.65 0.32 -0.61; Zn 59: -0.79 1.91 0.47; O 153: -1.88 -1.32 0.59; O 99: 1.08 2.33 0.15; O 118: 1.49 -0.04 -4.63; O 105: -1.83 1.42 -1.21; O 158: 1.62 2.64 -4.41; O 140: 1.41 -1.71 -1.59; Ga 47: -1.50 -0.65 2.27; Zn 56: 1.24 3.59 -1.25; O 101: 2.85 3.12 -2.22; O 91: -1.21 1.18 2.29; In 6: -0.52 -2.50 -1.36; Zn 62: -0.29 3.06 -4.11; Zn 64: -1.91 0.44 -2.94; O 150: 2.69 -0.90 0.90; O 102: -1.23 1.35 -4.56; O 81: -0.31 3.89 -2.38; O 104: 0.25 -1.36 2.93; O 113: 3.62 1.12 -0.50; O 117: 4.03 0.65 -3.59; In 29: -3.37 0.26 -0.27; O 165: -1.52 -1.40 -2.90; Zn 60: 0.51 1.07 -5.86; Zn 61: 2.46 -2.58 -0.07; In 28: 2.21 -0.56 2.88; O 77: 0.73 -3.66 0.39; Zn 52: -2.14 3.27 -1.81; O 127: 1.73 1.54 3.07; Ga 39: 4.04 2.88 -0.77; In 22: 5.13 1.38 -5.27; Ga 36: 2.70 -0.95 -5.65", "about_this_form": ["In r²SCAN this form's highest filled level lies over the conduction edge or within 0.3 eV of it, so in a larger cell the band may take its electrons."], "electrons": "one more than O²⁻, OH⁻, H⁻ and H₂ need", "spin's_spread": {"r²SCAN": 0.044, "LAK": 0.043, "HSE06": 0.038}, "atom_with_the_most_spin_in_its_sphere": {"r²SCAN": "Ga 42", "LAK": "Ga 42", "HSE06": "Ga 42"}, "nuclei,_which_are_any_H_and_the_atoms_with_the_most_spin_or_contact_density": [{"nucleus": "¹H of atom 167", "neighbours_(and_how_many_O_each_metal_has)": "In at 1.79 Å (4 O), Zn at 2.12 Å (4 O); nearest O at 2.37 and 2.58 Å", "spin_in_s,_p_and_d": {"r²SCAN": "0.029 0.000 0.000", "LAK": "0.026 0.000 0.000", "HSE06": "0.025 0.000 0.000"}, "isotropic_coupling_MHz": {"r²SCAN": 112, "LAK": 98, "HSE06": 96}, "principal_values_MHz": {"r²SCAN": [111, 112, 113], "LAK": [97, 98, 100], "HSE06": [95, 95, 98]}}, {"nucleus": "⁶⁹Ga of atom 42", "neighbours": "O at 1.86, 1.88, 1.94 and 2.30 Å; nearest metal Ga at 2.97 Å", "from_the_defect_Å": 1.69, "in_the_perfect_film": "O at 1.84, 1.85, 1.87 and 1.88 Å; nearest metal Zn at 2.92 Å", "moved_from_there_Å": 0.3, "spin_in_s,_p_and_d": {"r²SCAN": "0.094 0.099 0.008", "LAK": "0.098 0.100 0.007", "HSE06": "0.099 0.102 0.010"}, "isotropic_coupling_MHz": {"r²SCAN": 1814, "LAK": 1883, "HSE06": 1869}, "principal_values_MHz": {"r²SCAN": [1749, 1751, 1941], "LAK": [1813, 1815, 2022], "HSE06": [1802, 1803, 2001]}}, {"nucleus": "¹¹⁵In of atom 32", "neighbours": "O at 2.13, 2.20, 2.23 and 2.27 Å; H at 1.79 Å; nearest metal Ga at 2.97 Å", "from_the_defect_Å": 1.79, "in_the_perfect_film": "O at 2.10, 2.11, 2.12, 2.12 and 2.13 Å; nearest metal Zn at 2.94 Å", "moved_from_there_Å": 0.09, "spin_in_s,_p_and_d": {"r²SCAN": "0.014 0.053 0.015", "LAK": "0.014 0.057 0.015", "HSE06": "0.020 0.057 0.015"}, "isotropic_coupling_MHz": {"r²SCAN": 393, "LAK": 421, "HSE06": 496}, "principal_values_MHz": {"r²SCAN": [327, 333, 517], "LAK": [353, 358, 551], "HSE06": [427, 431, 630]}}, {"nucleus": "¹⁷O of atom 101", "neighbours_(and_how_many_O_each_metal_has)": "Ga at 1.90 Å (4 O), Zn at 1.94 Å (4 O), Ga at 2.13 Å (5 O), Ga at 2.30 Å (4 O)", "from_the_defect_Å": 2.84, "in_the_perfect_film": "Ga at 1.88 Å (4 O), Zn at 1.94 Å (4 O), Ga at 2.07 Å (5 O)", "moved_from_there_Å": 0.09, "spin_in_s,_p_and_d": {"r²SCAN": "0.004 0.056 0.000", "LAK": "0.004 0.058 0.000", "HSE06": "0.004 0.054 0.000"}, "isotropic_coupling_MHz": {"r²SCAN": -33.6, "LAK": -37.0, "HSE06": -33.3}, "principal_values_MHz": {"r²SCAN": [-22.3, -22.5, -55.9], "LAK": [-26.0, -26.3, -58.8], "HSE06": [-22.4, -22.5, -55.1]}}, {"nucleus": "¹⁷O of atom 113", "neighbours_(and_how_many_O_each_metal_has)": "Ga at 1.83 Å (4 O), In at 2.06 Å (6 O), In at 2.13 Å (4 O)", "from_the_defect_Å": 3.26, "in_the_perfect_film": "Ga at 1.84 Å (4 O), In at 2.07 Å (6 O), In at 2.10 Å (5 O)", "moved_from_there_Å": 0.04, "spin_in_s,_p_and_d": {"r²SCAN": "0.005 0.041 0.000", "LAK": "0.005 0.041 0.000", "HSE06": "0.005 0.040 0.000"}, "isotropic_coupling_MHz": {"r²SCAN": -40.3, "LAK": -41.7, "HSE06": -41.7}, "principal_values_MHz": {"r²SCAN": [-32.1, -32.3, -56.4], "LAK": [-33.9, -34.1, -57.2], "HSE06": [-33.5, -33.7, -57.9]}}, {"nucleus": "¹¹⁵In of atom 22", "neighbours": "O at 2.05, 2.06, 2.13, 2.17 and 2.20 Å; nearest metal In at 3.38 Å", "from_the_defect_Å": 5.12, "in_the_perfect_film": "O at 2.04, 2.07, 2.14, 2.16 and 2.21 Å; nearest metal Ga at 3.35 Å", "moved_from_there_Å": 0.03, "spin_in_s,_p_and_d": {"r²SCAN": "0.004 0.002 0.001", "LAK": "0.003 0.003 0.001", "HSE06": "0.003 0.002 0.001"}, "isotropic_coupling_MHz": {"r²SCAN": 109, "LAK": 92, "HSE06": 96}, "principal_values_MHz": {"r²SCAN": [106, 106, 115], "LAK": [88, 89, 98], "HSE06": [93, 93, 102]}}, {"nucleus": "⁶⁹Ga of atom 36", "neighbours": "O at 1.82, 1.84, 1.85 and 1.88 Å; nearest metal Zn at 2.98 Å", "from_the_defect_Å": 4.24, "in_the_perfect_film": "O at 1.81, 1.83, 1.85 and 1.88 Å; nearest metal Zn at 3.07 Å", "moved_from_there_Å": 0.13, "spin_in_s,_p_and_d": {"r²SCAN": "0.002 0.001 0.001", "LAK": "0.002 0.001 0.001", "HSE06": "0.002 0.001 0.001"}, "isotropic_coupling_MHz": {"r²SCAN": 44.5, "LAK": 39.2, "HSE06": 36.4}, "principal_values_MHz": {"r²SCAN": [42.8, 43.4, 47.3], "LAK": [37.3, 37.9, 42.5], "HSE06": [34.7, 35.3, 39.1]}}], "ESR_pattern's_standard_deviation_mT": {"whole": {"r²SCAN": 84.5, "LAK": 88.0, "HSE06": 91.6}, "without_the_nucleus_that_adds_most": {"r²SCAN": 43.4, "LAK": 45.5, "HSE06": 53.0}}, "run_times": ["r²SCAN single point with spin, and hyperfine couplings, in VASP (168 atoms): 1,631 s on 16 vCPUs (Intel Xeon).", "LAK single point with spin, and hyperfine couplings, in VASP (168 atoms): 2,830 s on 16 vCPUs (Intel Xeon).", "HSE06 single point with spin, and hyperfine couplings, in VASP (168 atoms): 5,271 s on 32 vCPUs (AMD EPYC)."]}